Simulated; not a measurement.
{"formula": "ZrSi2", "space_group": "Cmcm", "property": "relaxed structure and ground state", "method": {"name": "optB86b-vdW", "program": "VASP 6.6.1", "in_general": "The crystal is relaxed with density functional theory in VASP, a plane-wave PAW code, using optB86b-vdW, a nonlocal van der Waals functional, with spin. DFT starts from a learned potential's guess (PET-MAD or PET-OMat) where that lies near the starting structure, and from the starting structure too where the guess goes far. A few collinear magnetic orders are tried wherever a moment survives, and the relaxation keeps the starting symmetry unless such an order lowers it. All this is at 0 K, for perfectly ordered crystals, without zero-point energy, spin–orbit coupling or a Hubbard U. VASP gives the energies, forces and stresses, and our own optimiser moves the atoms and the cell, with the stress corrected for the finite cutoff."}, "values": {"volume_Å3_per_atom": 16.7, "density_g_per_cm3": 4.88, "formation_energy_eV_per_atom": -0.681, "band_gap_eV": 0.0, "magnetic_order": "none"}, "structure": {"cell": {"a": 3.696, "b": 14.768, "c": 3.672}, "sites": [["Zr", "4c", 0, 0.1055, 0.25], ["Si", "4c", 0, 0.4467, 0.25], ["Si", "4c", 0, 0.7497, 0.25]], "relaxed_in": "optB86b-vdW", "starting_structure": "a measured one from the Crystallography Open Database", "before_relaxation": {"space_group": "Cmcm", "cell": {"a": 3.706, "b": 14.735, "c": 3.672}, "sites": [["Zr", "4c", 0, 0.1054, 0.25], ["Si", "4c", 0, 0.4478, 0.25], ["Si", "4c", 0, 0.7504, 0.25]]}}, "measured": ["Measured at an unlisted temperature: a = 3.706 Å, b = 14.735 Å and c = 3.672 Å (Zatorska et al., Journal of Alloys and Compounds 346, 154, 2002; COD 1532424). The relaxed volume is 0.1% smaller. In the measured cell, the relaxed fractional coordinates put every atom within 0.02 Å of its measured place."], "notes_on_the_results": {"notes": ["Relaxed ZrSi₂: space group Cmcm, 6 atoms in the primitive cell, 16.70 Å³ per atom, 4.88 g/cm³", "Neighbours: Zr has 10 Si (4 at 2.72, 4 at 2.82 and 2 at 2.99 Å) and 6 Zr (2 at 3.62, 2 at 3.67 and 2 at 3.70 Å). Si1 has 2 Si at 2.42 Å (99° apart) and 6 Zr (4 at 2.72 and 2 at 2.99 Å). Si2 has 4 Si at 2.61 Å and 4 Zr at 2.82 Å.", "Formation energy: −0.681 eV per atom, from hcp Zr (space group P6_3/mmc) and Si (space group Fd-3m).", "Magnetism: no moments. No lower state came from starting with parallel spins.", "Band gap (optB86b-vdW): none, so it is a metal. Its electrons could fill whole bands, but these overlap the next by at least 1.06 eV. The density of states at the Fermi level, averaged over about 0.1 eV, is 0.22 per eV per atom."]}, "run_times": {"this_calculation": ["VASP, optB86b-vdW single point, 4 runs (6 atoms): from 25 s (48 k-points, spin-polarised, light settings) to 63 s (280 k-points, spin-polarised, light settings) on 16 vCPUs, summing to 2.7 min.", "The learned potential PET-OMat, finite-difference Hessian to precondition DFT's relaxation, 2 runs (6 atoms): 14 to 15 s each on 4 vCPUs (Intel Xeon).", "VASP, optB86b-vdW relaxation, 2 runs (6 atoms, 4 steps): 84 s (216 k-points) and 2.3 min (448 k-points) on 16 vCPUs (Intel Xeon).", "VASP, optB86b-vdW single point with band energies (6 atoms, 448 k-points, bands at 200 k-points): 82 s on 16 vCPUs (AMD EPYC).", "Together these used 2.1 vCPU-hours."]}}